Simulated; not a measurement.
{"fragment": "Ni(C2H4)Cl", "formula": "NiC2H4Cl", "face": "NiAl(110)", "about": "Part of a network of reactions for the thermal atomic layer deposition of NiAl on itself. The slab was cut from the crystal at rev-vdW-DF2's lattice (a = 2.881 Å), and is 6.2 Å thick, with its lowest 50% of atoms held and Al and Ni outermost. In rev-vdW-DF2 it had the lowest surface energy of 8 endings of 5 low-index faces that aren't polar, each in its smallest cell, at chemical potentials midway between those of the film's equilibria with its two neighbouring solids. In rev-vdW-DF2's tests of this slab with Cl, CO and an adatom, a finer k-mesh than the energies' moved an energy of adsorption by up to 0.02 eV (1.2%), a wider cell (where the site was the same) by 0.01 eV (1.1%), and more held layers by 0.04 eV (2.9%), where the percentages are of those energies' mean size.", "method": "Plane-wave PAW DFT. rev-vdW-DF2 made the structures and vibrations, from starts that learned potentials proposed, and r²SCAN+rVV10, optB88-vdW and RPBE are single points on those structures. optB88-vdW is close kin to rev-vdW-DF2, so their agreement shows little, and RPBE has no dispersion, so it binds large fragments too weakly. A star marks what is adsorbed. Each fragment is alone in its cell on a clean face, where a film that grows is crowded and rough. Energies are electronic, with no zero-point energy unless they say so. The slab is Al32Ni32, with its lowest 32 atoms held, in a cell of 0.94 nm² by 22.5 Å, with a dipole correction. Its k-mesh is 2×2 shifted for structures and 3×3 for energies, which are extrapolated from a Gaussian smearing of 0.2 eV. Each energy had a search for lower electronic states. rev-vdW-DF2's also tested for a magnet, and the other methods have spin only where it found one. Free molecules and solids were relaxed in rev-vdW-DF2 too, in cells and meshes of their own, and each method has one cutoff for them and the slab. Atoms count as bonded within 1.22 times the sum of their covalent radii plus 0.1 Å, and hollows of different stacking aren't told apart. Wavenumbers are with the slab held still, so by the reduced mass the stretch of a bond to one of its atoms is too low, by up to about half where that atom is much the lighter.", "search": "The learned potential PET-MAD relaxed 112 starts, which were made by docking it at random sites. It then tried 64 changes to the lowest. Another learned potential relaxed 144 more starts. DFT relaxed 5 of the proposed structures.", "known_errors": ["Against 9 binding energies of H, O and small molecules on Ru, Rh and Ir, derived from measurements, the mean absolute error was 0.33 eV (29% of the mean size) in rev-vdW-DF2, 0.49 (43%) in r²SCAN+rVV10, 0.33 (29%) in optB88-vdW and 0.29 (25%) in RPBE. In rev-vdW-DF2, all of them were too strong. RPBE's error is mostly that of NH₃ and two alkanes, which it binds too weakly or not at all. In rev-vdW-DF2, 7 differences between them of over 0.2 eV (0.61 on average) were 25% off, and 100% had the right sign. So rev-vdW-DF2 missed our pass mark (0.2 eV and 25%, with differences under 50% off and 85% right in sign). Trends between faces are barely tested. No measured case had a halogen, a precursor or a large ligand, or was on Mo or a compound.", "In all 26 whole reactions that were checked against tabulated enthalpies (of metal halides, carbonyls and RuO₄), all four methods put the way from the gaseous precursor to the film too far uphill, by a mean 1.6 to 1.9 eV a molecule (47% to 57% of the mean size). Their spread doesn't show this error, and how it's shared among the steps is unknown.", "A random 75 early fragments were searched again, about three times as hard and from another seed. In rev-vdW-DF2 that found a state over 0.1 eV lower (3% of a mean formation energy) in 6 of them, by at most 0.8 eV. The larger ones among them had had about 50 to 65 starts on PET-MAD, where later ones have 112."], "first_starts_that_became_something_else_on_PET-MAD": {"Ni(C2H4)* + Cl*": 14, "NiCl* + C2H4*": 2, "NiH(CH2CH)Cl*": 2, "Ni(CH2CH)Cl* + H*": 1}, "formation_energy_eV": {"reaction": "Ni(solid) + 2 CH4(g) + HCl(g) → Ni(C2H4)Cl* + 2.5 H2(g)", "rev-vdW-DF2": 0.67, "r²SCAN+rVV10": 0.84, "optB88-vdW": 0.54, "RPBE": 1.5, "range": "0.96 eV, 108% of their mean size (0.30 eV without RPBE)", "signs": "agree"}, "in_rev-vdW-DF2": {"bonded": "Ni to 2 Al and 2 Ni; Cl to 1 Al", "bonds_to_the_slab_Å": {"Ni1–Al(s)": [2.41, 2.78], "Ni1–Ni(s)": [2.48, 2.48], "Cl8–Al(s)": [2.3]}, "own_bonds_Å": {"Ni1–C2": 1.98, "C2–H3": 1.09, "C2–H4": 1.09, "Ni1–C5": 2.06, "C2–C5": 1.4, "C5–H6": 1.09, "C5–H7": 1.09, "Ni1–Cl8": 2.28}, "bader_charge_e": -0.91, "bader_charges_e": {"Ni1": -0.03, "C2": -0.12, "H3": 0.04, "H4": 0.04, "C5": -0.2, "H6": 0.03, "H7": 0.03, "Cl8": -0.71}, "work_function_eV": {"clean": 4.89, "with_it": 4.67}, "d_band_centre_of_the_bonded_atoms_when_clean_eV": -1.53, "largest_move_of_a_slab_atom_Å": 0.17, "poses_and_their_eV_above_it_on_the_structures_mesh": [["Ni to 2 Al and 2 Ni; Cl to 1 Al", 0.0], ["Ni to 2 Al and 2 Ni; Cl to 1 Al", 0.16], ["Ni to 2 Al and 1 Ni; Cl to 1 Al", 0.22], ["Ni to 2 Al and 2 Ni; Cl to 1 Ni", 0.29]], "structure_Å": "Ni1 0.00 0.00 1.76; C2 0.55 -0.40 3.62; H3 -0.26 -0.96 4.09; H4 0.80 0.55 4.10; C5 1.46 -1.04 2.77; H6 1.41 -2.12 2.63; H7 2.47 -0.62 2.64; Cl8 -1.77 1.25 2.46; Al(s) -1.86 1.31 0.16; Al(s) 1.43 -1.01 0.10; Ni(s) 0.66 1.42 -0.17; Ni(s) -1.11 -1.10 -0.17"}, "run_times": ["a search for a fragment's poses with the learned potential PET-MAD (72 atoms): 332 s on 16 vCPUs (Intel Xeon).", "relaxations with a learned potential, and not DFT (72 atoms): 23 s on one shared H100.", "rev-vdW-DF2 relaxation of a slab, 6 runs (64 to 72 atoms): 23 to 376 s each on 16 vCPUs (AMD EPYC, Intel Xeon).", "rev-vdW-DF2 single point on a slab, with a search for lower electronic states, 3 runs (64 to 72 atoms): 11 to 207 s each on 16 vCPUs (AMD EPYC).", "r²SCAN+rVV10 single point on a slab, with a search for lower electronic states, 2 runs (64 to 72 atoms): 71 to 451 s each on 16 vCPUs (AMD EPYC, Intel Xeon).", "optB88-vdW single point on a slab, with a search for lower electronic states, 2 runs (64 to 72 atoms): 18 to 118 s each on 16 vCPUs (AMD EPYC, Intel Xeon).", "RPBE single point on a slab, with a search for lower electronic states, 2 runs (64 to 72 atoms): 17 to 23 s each on 16 vCPUs (AMD EPYC).", "rev-vdW-DF2 force constants of an adsorbate by finite differences in the DFT code, 2 runs (72 atoms): 250 to 394 s each on 16 vCPUs (AMD EPYC, Intel Xeon)."]}